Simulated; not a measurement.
{"formula": "ZnGeAs2", "space_group": "I-42d", "property": "refractive index and optical absorption", "method": {"name": "r²SCAN by independent particles, moved to HSE06's gap, without excitons, local fields, phonons or spin–orbit coupling", "program": "dft", "known_error": "In our tests on 54 crystals with direct gaps over 1.2 eV, it missed the refractive index measured below the gap by 3% on average, while Abbe numbers were about a quarter too high, and absorption near the edge was often only half the measured."}, "notes": ["The onsets share the error of HSE06's gap. In our tests on 150 semiconductors to which it gave 1 to 4 eV, HSE06 missed the measured gap by 0.3 eV on average, and was up to about 1 eV too narrow in ionic ones."], "caution": "Some of these results are doubtful; see the notes after them.", "structure": {"cell": {"a": 5.672, "c": 11.203}, "sites": [["Zn", "4a", 0, 0, 0], ["Ge", "4b", 0, 0, 0.5], ["As", "8d", 0.2509, 0.25, 0.125]], "relaxed_in": "r²SCAN", "starting_structure": "a measured one from the Crystallography Open Database"}, "values": {"refractive_index_at_long_wavelengths": 3.49, "electronic_permittivity": 12.2, "refractive_index_at_589_nm": 4.43, "refractive_index_at_589_nm_by_polarisation": {"across c": 4.37, "along c": 4.56}, "birefringence_at_long_wavelengths": 0.039, "birefringence_at_589_nm": 0.186, "abbe_number": null, "onset_of_direct_absorption_at_1_per_μm_eV": 1.16, "onset_above_band_gap_eV": 0.12, "onset_of_direct_absorption_at_10_per_μm_eV": 2.13, "direct_absorption_at_589_nm_per_μm": 9.0, "efficiency_of_an_ideal_solar_cell_0.5_μm_thick_by_direct_absorption_percent": 28.3}, "measured": ["Measured: refractive index 3.5 (experimental value quoted from a compilation).", "Measured: refractive index 3.5604 (at 11500 nm, in the basal plane, 300 K).", "Measured: refractive index 3.5871 (at 11500 nm, along c, 300 K)."], "ground_state": {"method": "r²SCAN", "program": "dft", "energy_above_hull_meV_per_atom": 0, "magnetic_order": "none"}, "notes_on_the_results": {"notes": ["Every transition is moved up by 0.43 eV, which makes the least direct gap 1.04 eV, as in HSE06. That is also its band gap.", "The transition across r²SCAN's least direct gap, at Γ, is allowed: its Kane energy 2|p|²/m is 5.2 eV, as a mean over polarisations (0.00 across c and 16 along c). Another strong transition lies only 0.09 eV higher, and isn't counted.", "The polarisations' onsets lie close together: their spread, from where one reaches 1 per μm to where all do, is 0.08 eV.", "Up to 8 eV, the mean ε₂, smoothed, has peaks of 15 at 2.6 eV and 17 at 5.0 eV.", "Light of 589 nm lies above the direct gap, so the index there is the real part of a complex one, which we haven't tested and which can change fast with the wavelength. The mean index rises by 0.0898 from 656 to 486 nm, for an Abbe number of 38.4, which doesn't count, since the crystal absorbs at or near those wavelengths.", "Sunlight (AM1.5G) offers 46.2 mA/cm² above the band gap of 1.04 eV, of which a film 500 nm thick on a mirror, with no reflection at its front, absorbs 41.4. With only the radiative loss of a perfect absorber with that gap, a film's efficiency would be 28.3%.", "Spin–orbit coupling, which is left out, narrows the band gap by 0.07 eV, and may move the onsets by as much.", "The remaining notes are on the crystal's structure and ground state.", "Only estimates put some other structures of this formula higher, so one may still be lower. They rest partly on a stored DFT result in the DFT code's r²SCAN+rVV10, shifted by a fit to the scale of the DFT code's r²SCAN, and partly on a structure that a learned potential relaxed, and DFT didn't.", "At its size, the gap in r²SCAN is typically 20 to 40% too narrow, by our tests, and can be under half the real one."]}, "run_times": {"this_property": ["HSE06 single point with band energies (8 atoms, 75 k-points, bands at 2 k-points): 97 s on 16 vCPUs (Intel Xeon).", "r²SCAN single point with independent-particle optics, 2 runs (8 atoms, 200 k-points): 20 s (1 k-point for the optics, 13 empty bands) and 11 min (35 empty bands) on 4 vCPUs (Intel Xeon).", "Together these used 70 vCPU-minutes."]}}